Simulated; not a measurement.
{"formula": "SrMgAu2Zn2", "space_group": "P-3m1", "property": "plasma frequency and Fermi velocity", "method": {"name": "r²SCAN", "program": "The DFT code and BoltzTraP2 26.3.1", "known_error": "In our tests on 28 metals, its plasma frequencies missed the measured ones by 13% in the median and were mostly too high, most of all in the magnets Fe and FeSn, at 1.7 and 2.6 times the measured."}, "notes": ["BoltzTraP2 interpolated the bands from 1410 irreducible k-points. The sums over the Fermi surface are at 300 K, without spin–orbit coupling. The plasma frequency is Drude's, unscreened. All electrons are taken to have one mean free path λ, which isn't calculated. Correlations that make electrons heavier are left out."], "values": {"plasma_frequency_eV": 5.97, "rms_fermi_velocity_1e5_m_per_s": 8.78, "resistivity_times_mean_free_path_1e-16_ohm_m2": 12.9, "lowest_plasma_frequency_eV": 3.85, "highest_plasma_frequency_eV": 6.78, "resistivity_times_mean_free_path_along_best_axis_1e-16_ohm_m2": 10.3, "resistivity_times_mean_free_path_along_worst_axis_1e-16_ohm_m2": 25.7}, "structure": {"cell": {"a": 4.485, "c": 7.256}, "sites": [["Sr", "1a", 0, 0, 0], ["Mg", "1b", 0, 0, 0.5], ["Au", "2d", "1/3", "2/3", 0.3045], ["Zn", "2d", "1/3", "2/3", 0.687]], "relaxed_in": "r²SCAN", "starting_structure": "a calculated one from the Alexandria database"}, "ground_state": {"method": "r²SCAN", "program": "dft", "energy_above_hull_meV_per_atom": 0, "magnetic_order": "none"}, "notes_on_the_results": {"notes": ["The plasma frequency is 6.78 eV in the ab plane and 3.85 along c, with a root mean square of 5.97. On their own k-mesh, these sums have 0.37 states per eV and atom at the Fermi level.", "The resistivity times λ is 10.3 × 10⁻¹⁶ Ω m² in the ab plane and 25.7 along c, with a harmonic mean of 12.9."]}, "run_times": {"this_property": ["r²SCAN single point with band energies, 2 runs (6 atoms, 450 k-points): 17 s (bands at 82 k-points) and 25 s (bands at 211 k-points) on 4 vCPUs (AMD EPYC).", "r²SCAN single point with band energies, 5 runs (6 atoms, 450 k-points): from 10 s (bands at 320 k-points) to 19 s (bands at 1,410 k-points) on 16 vCPUs (AMD EPYC), summing to 71 s.", "BoltzTraP2, band interpolation and Boltzmann transport, 4 runs (6 atoms, 5 bands): from 9 s (523 irreducible k-points) to 18 s (1,410 irreducible k-points) on 4 vCPUs (AMD EPYC), summing to 57 s.", "Together these used 26 vCPU-minutes."]}}